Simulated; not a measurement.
{"formula": "NaCeAgS3", "space_group": "P2_1/m", "property": "spin–orbit splittings at the band edges", "method": {"name": "r²SCAN with spin–orbit coupling", "program": "dft", "known_error": "In our tests on 11 semiconductors with no atom heavier than tellurium, r²SCAN's split-off energies were typically 5% under the measured ones (in Carrier and Wei, arXiv:cond-mat/0403409), while its gaps are usually too narrow, and its spin splittings have had only one test against measurement (Sakano et al., arXiv:1205.3005)."}, "notes": ["The bands, and so the gap, were made self-consistent with spin–orbit coupling, with no atom moved.", "The crystal has an inversion, which with time reversal keeps every level twofold, so no band's spins are split.", "Coordinates of k are in the reciprocal axes of the conventional cell.", "The remaining notes are on the crystal's structure and ground state.", "r²SCAN leaves the 4f electron of trivalent Ce at the Fermi level, which can make an insulator a metal. A partly filled 4f shell has several states in r²SCAN, and a calculation can end in one that is up to 0.1 eV per atom above the lowest.", "r²SCAN puts Cu's and Ag's filled d levels too high, so such a compound's gap is typically 0.6 to 1.1 eV too narrow, and can close."], "caution": "The crystal's structure or ground state is in some doubt; see the notes after the results.", "values": {"r²SCAN_gap_without_the_coupling_eV": 0.83, "r²SCAN_gap_with_the_coupling_eV": 0.7, "valence_top_at": "zone-boundary point k = (0.5, 0, −0.5)", "conduction_bottom_at": "near k = (0.5, 0.42, −0.5)", "valence_spin_splitting_meV": 0, "valence_spin_splitting_coefficient_α_eV_Å": 0, "conduction_spin_splitting_meV": 0, "conduction_spin_splitting_coefficient_α_eV_Å": 0}, "structure": {"cell": {"a": 7.114, "b": 4.13, "c": 9.956, "beta": 100.75}, "sites": [["Na", "2e", 0.1294, 0.25, 0.1659], ["Ag", "2e", 0.8525, 0.25, 0.4378], ["Ce", "2e", 0.3705, 0.25, 0.8189], ["S", "2e", 0.0122, 0.25, 0.6869], ["S", "2e", 0.5107, 0.25, 0.3177], ["S", "2e", 0.7214, 0.25, 0.0084]], "relaxed_in": "r²SCAN", "starting_structure": "a calculated one from the Alexandria database"}, "ground_state": {"method": "r²SCAN", "program": "dft", "energy_above_hull_meV_per_atom": 25, "magnetic_order": "none"}, "notes_on_the_results": {"notes": ["Without the coupling, neither edge is a threefold level that lies clear of the other bands, so no split-off energy is given.", "The remaining notes are on the crystal's structure and ground state.", "Its Ce comes out tetravalent, with no moment, which is doubtful in a compound without N, O, F or Cl: in our tests Ce was trivalent in all 30 such compounds that had a gap and a measured structure, though most of their formulas ask for that. So the real crystal, if it exists, may have moments on Ce, and then a narrower gap or none, whatever the method's usual error."]}, "run_times": {"this_property": ["r²SCAN+SOC single point with band energies (12 atoms, 60 k-points, with a search for the band edges over many further k-points): 11 s on 16 vCPUs (AMD EPYC)."]}}